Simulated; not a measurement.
{"formula": "Ti2CoNiRh2Al2", "space_group": "P-4m2", "property": "plasma frequency and Fermi velocity", "method": {"name": "r²SCAN", "program": "The DFT code and BoltzTraP2 26.3.1", "known_error": "In our tests on 28 metals, its plasma frequencies missed the measured ones by 13% in the median and were mostly too high, most of all in the magnets Fe and FeSn, at 1.7 and 2.6 times the measured."}, "notes": ["BoltzTraP2 interpolated the bands from 105 irreducible k-points. The sums over the Fermi surface are at 300 K, without spin–orbit coupling. The plasma frequency is Drude's, unscreened. All electrons are taken to have one mean free path λ, which isn't calculated. Correlations that make electrons heavier are left out.", "These are the figures of the magnetic order that is given, and can change much with that order.", "The remaining notes are on the crystal's structure and ground state.", "r²SCAN puts the magnetic metals Cr, Fe and Co too low in energy beside many of their compounds, so one that has been made can seem unstable, most of all where that element is among its competing phases.", "r²SCAN can give a metal moments that are too large, or that the real one lacks, and can choose the wrong order."], "structure": {"cell": {"a": 4.227, "c": 5.977}, "sites": [["Ti", "2g", 0, 0.5, 0.2488], ["Co", "1a", 0, 0, 0], ["Ni", "1c", 0.5, 0.5, 0.5], ["Rh", "1b", 0.5, 0.5, 0], ["Rh", "1d", 0, 0, 0.5], ["Al", "2g", 0, 0.5, 0.7501]], "relaxed_in": "r²SCAN", "starting_structure": "a calculated one from the Open Quantum Materials Database"}, "values": {"plasma_frequency_eV": 3.51, "rms_fermi_velocity_1e5_m_per_s": 3.43, "resistivity_times_mean_free_path_1e-16_ohm_m2": 14.1, "lowest_plasma_frequency_eV": 3.5, "highest_plasma_frequency_eV": 3.54, "resistivity_times_mean_free_path_along_best_axis_1e-16_ohm_m2": 14.0, "resistivity_times_mean_free_path_along_worst_axis_1e-16_ohm_m2": 14.1}, "ground_state": {"method": "r²SCAN", "program": "dft", "energy_above_hull_meV_per_atom": 18, "magnetic_order": "antiferromagnetic"}, "notes_on_the_results": {"notes": ["The plasma frequency is 3.50 eV in the ab plane and 3.54 along c, with a root mean square of 3.51. On their own k-mesh, these sums have 0.54 states per eV and atom at the Fermi level.", "The resistivity times λ is 14.1 × 10⁻¹⁶ Ω m² in the ab plane and 14.0 along c, with a harmonic mean of 14.1."]}, "run_times": {"this_property": ["r²SCAN single point with band energies, 3 runs (16 atoms, 432 k-points, spin-polarised): from 36 s (bands at 105 k-points) to 1.7 min (bands at 320 k-points) on 16 vCPUs (AMD EPYC), summing to 3.0 min.", "BoltzTraP2, band interpolation and Boltzmann transport, 2 runs (16 atoms, 16 bands): 6 s (105 irreducible k-points) and 8 s (45 irreducible k-points) on 4 vCPUs (AMD EPYC).", "Together these used 49 vCPU-minutes."]}}